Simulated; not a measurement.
{"formula": "AgSb2O6", "space_group": "C2/m", "property": "phonon spectrum", "method": {"name": "harmonic phonons by finite displacements in r²SCAN", "program": "Our DFT code for the forces and phonopy 4.13 for the interpolation, with our own scripts for the force constants and sums", "known_error": "In our tests of r²SCAN, 11 of 136 crystals with a measured structure had an imaginary mode, and in 7 crystals whose lowest mode was at 20i to 73i cm⁻¹, VASP's lay within 9 cm⁻¹ of it."}, "notes": ["The force constants are from frozen waves at 6 distinct wavevectors, on a superlattice that is at least 9 Å across.", "The zone's boundary is listed only where a wave doubles the cell.", "The dispersion's lines are in the reciprocal axes of the conventional cell, and run from Γ up to the wave that doubles the primitive cell. A point with * is interpolated, which is least sure for the lowest branches, and can make a real mode imaginary. On a superlattice under 10 Å across, a low mode with * can be off by half or more, as one was in our test of HfVGe. Without the LO–TO splitting, its longitudinal modes may be too low at ζ = 0, and any interpolated point is less sure.", "A negative frequency is an imaginary one.", "Wavevectors q are in the reciprocal axes of the conventional cell. After ≡ comes the shortest equivalent one.", "The values leave out spin–orbit coupling.", "The remaining notes are on the crystal's structure and ground state.", "r²SCAN can choose the wrong magnetic order, or give one to a crystal that really has none."], "caution": "Some of these results are doubtful; see the notes after them.", "structure": {"cell": {"a": 5.233, "b": 9.238, "c": 4.783, "beta": 95.48}, "sites": [["Ag", "2a", 0, 0, 0], ["Sb", "4h", 0, 0.3312, 0.5], ["O", "4i", 0.3483, 0, 0.2752], ["O", "8j", 0.2029, 0.183, 0.7258]], "relaxed_in": "r²SCAN", "starting_structure": "a calculated one, made by putting other elements into a structure from the Materials Project or the Crystallography Open Database and relaxing it with the learned potential PET-OMat"}, "values": {"has_imaginary_modes": true, "most_imaginary_frequency_cm-1": -70, "most_imaginary_at": "q = (0, 0, 1/2)", "highest_frequency_cm-1": 676, "optical_frequencies_at_gamma_cm-1": [116, 121, 126, 175, 227, 230, 275, 303, 303, 306, 310, 335, 514, 517, 519, 522, 545, 556, 563, 590, 638, 642, 654, 664], "frequencies_at_zone_boundary_cm-1": {"q = (0, 0, 1/2)": [-70, 69, 103, 108, 113, 142, 165, 192, 212, 280, 296, 306, 316, 319, 322, 437, 514, 519, 527, 542, 558, 597, 605, 636, 655, 657, 669], "q = (1, 0, 0) ≡ (0, 1, 0)": [-70, 83, 93, 105, 107, 164, 199, 205, 229, 230, 267, 298, 310, 325, 360, 447, 517, 518, 525, 555, 572, 589, 625, 642, 647, 660, 674], "q = (1, 0, 1/2) ≡ (0, 1, 1/2)": [69, 86, 100, 116, 137, 140, 189, 197, 207, 256, 272, 274, 288, 327, 377, 508, 518, 530, 544, 551, 586, 594, 594, 631, 636, 656, 676], "q = (1/2, 1/2, 0)": [71, 91, 101, 103, 109, 142, 198, 211, 217, 249, 269, 288, 307, 324, 353, 504, 508, 525, 529, 538, 581, 582, 631, 636, 648, 660, 671], "q = (1/2, 1/2, 1/2)": [78, 85, 105, 117, 118, 171, 184, 199, 217, 247, 257, 279, 294, 334, 374, 505, 520, 522, 523, 555, 586, 591, 609, 633, 648, 657, 662]}, "dispersion_cm-1": {"(ζ, 0, 0)": {"ζ = 0": [0, 0, 0, 116, 121, 126, 175, 227, 230, 275, 303, 303, 306, 310, 335, 514, 517, 519, 522, 545, 556, 563, 590, 638, 642, 654, 664], "ζ = 1/2*": [83, 100, 101, 104, 111, 140, 188, 211, 216, 253, 275, 293, 302, 311, 360, 488, 499, 515, 557, 558, 564, 588, 626, 634, 649, 664, 670], "ζ = 1": [-70, 83, 93, 105, 107, 164, 199, 205, 229, 230, 267, 298, 310, 325, 360, 447, 517, 518, 525, 555, 572, 589, 625, 642, 647, 660, 674]}, "(0, ζ, 0)": {"ζ = 0": [0, 0, 0, 116, 121, 126, 175, 227, 230, 275, 303, 303, 306, 310, 335, 514, 517, 519, 522, 545, 556, 563, 590, 638, 642, 654, 664], "ζ = 1/2*": [-41, 56, 97, 107, 118, 126, 166, 229, 230, 254, 285, 306, 311, 320, 344, 491, 514, 521, 527, 542, 557, 586, 595, 640, 650, 653, 673], "ζ = 1": [-70, 83, 93, 105, 107, 164, 199, 205, 229, 230, 267, 298, 310, 325, 360, 447, 517, 518, 525, 555, 572, 589, 625, 642, 647, 660, 674]}, "(0, 0, ζ)": {"ζ = 0": [0, 0, 0, 116, 121, 126, 175, 227, 230, 275, 303, 303, 306, 310, 335, 514, 517, 519, 522, 545, 556, 563, 590, 638, 642, 654, 664], "ζ = 1/4*": [-38, 45, 75, 111, 117, 135, 173, 207, 221, 273, 301, 307, 311, 316, 328, 475, 513, 522, 523, 546, 560, 567, 598, 642, 650, 660, 662], "ζ = 1/2": [-70, 69, 103, 108, 113, 142, 165, 192, 212, 280, 296, 306, 316, 319, 322, 437, 514, 519, 527, 542, 558, 597, 605, 636, 655, 657, 669]}}, "density_of_states": {"bin_width_cm-1": 40, "percent_of_modes": [1, 4, 12, 5, 5, 6, 7, 10, 3, 2, 0, 1, 8, 10, 8, 6, 12], "percent_imaginary": 0.4}, "mean_frequency_cm-1": null, "zero_point_energy_meV_per_atom": null, "vibrational_entropy_J_per_K_mol_atoms": null, "isochoric_heat_capacity_J_per_K_mol_atoms": null}, "ground_state": {"method": "r²SCAN", "program": "our DFT code", "energy_above_hull_meV_per_atom": 31, "magnetic_order": "antiferromagnetic", "kind_of_order_is_decided_in_this_method": false}, "notes_on_the_results": {"notes": ["With so small a gap the electrons are smeared by 0.15 eV, as a metal's are, which can put some of them across it.", "The band gap in r²SCAN is too small for Born charges, so the LO–TO splitting is left out near Γ, and the top of each band of modes may be too low. So may the highest frequency, and any gap between the bands may be too wide or not be real.", "There are imaginary modes at 2 of the 6 wavevectors that were calculated. The lowest calculated mode is 70i cm⁻¹ at q = (0, 0, 1/2). It has 66% of its kinetic energy on Sb and 34% on O, and moves the atoms mostly along b. O moves furthest. So the crystal would distort at 0 K, unless zero-point motion prevents it. Heat can make such a structure stable, which harmonic phonons can't show.", "The sums over the modes don't count as values, since they need every mode to be real. With every imaginary mode, which is 0.4% of all, taken as a real one of the same size, the sums over the zone give a mean frequency of 371 cm⁻¹, a zero-point energy of 68.9 meV per atom, and at 298 K an entropy of 19.6 and a heat capacity of 18.6 J/(K·mol of atoms). The lowest gap in the spectrum runs from 386 to 437 cm⁻¹.", "The forces are those of its calculated antiferromagnetic order at 0 K.", "The remaining notes are on the crystal's structure and ground state.", "The crystal's relaxation began in space group P-31m with 9 atoms in the primitive cell, and didn't keep that symmetry.", "The magnetic order is undecided, since the states that were compared may fill their orbitals differently.", "Against the structure on which the magnetic orders were first compared, the lowest one's relaxation strains the crystal by up to 5.1% and shifts atoms by up to 0.11 Å.", "Without a U, the gap in r²SCAN of a compound with moments on an open d shell can be several times too narrow."]}, "run_times": {"this_property": ["Our DFT code, r²SCAN single point, 74 runs (spin-polarised): from 54 s (18 atoms, 320 k-points) to 1.7 min (36 atoms, 160 k-points) on 16 vCPUs (AMD EPYC), summing to 99 min.", "phonopy, phonon spectrum and thermal properties from given force constants (9 atoms): 2 s on 4 vCPUs (AMD EPYC).", "phonopy, phonon density of states from given force constants (9 atoms): 2 s on 4 vCPUs (AMD EPYC).", "phonopy, phonon dispersion from given force constants (9 atoms): 2 s on 4 vCPUs (AMD EPYC).", "Together these used 26 vCPU-hours."]}}